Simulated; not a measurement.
{"formula": "MnPtAu2", "space_group": "P4/mmm", "property": "plasma frequency and Fermi velocity", "method": {"name": "r²SCAN", "program": "The DFT code and BoltzTraP2 26.3.1", "known_error": "In our tests on 28 metals, its plasma frequencies missed the measured ones by 13% in the median and were mostly too high, most of all in the magnets Fe and FeSn, at 1.7 and 2.6 times the measured."}, "notes": ["BoltzTraP2 interpolated the bands from 272 irreducible k-points. The sums over the Fermi surface are at 300 K, without spin–orbit coupling, averaged over magnetic domains. The plasma frequency is Drude's, unscreened. All electrons are taken to have one mean free path λ, which isn't calculated. Correlations that make electrons heavier are left out.", "These are the figures of the magnetic order that is given, and can change much with that order.", "The remaining notes are on the crystal's structure and ground state.", "r²SCAN can give a metal moments that are too large, or that the real one lacks, and can choose the wrong order."], "caution": "The crystal's structure or ground state is in some doubt; see the notes after the results.", "structure": {"cell": {"a": 4.001, "c": 4.051}, "sites": [["Mn", "1a", 0, 0, 0], ["Pt", "1c", 0.5, 0.5, 0], ["Au", "2e", 0, 0.5, 0.5]], "relaxed_in": "r²SCAN", "starting_structure": "a calculated one from the Alexandria database"}, "values": {"plasma_frequency_eV": 4.57, "rms_fermi_velocity_1e5_m_per_s": 8.23, "resistivity_times_mean_free_path_1e-16_ohm_m2": 20.3, "lowest_plasma_frequency_eV": 3.84, "highest_plasma_frequency_eV": 4.9, "resistivity_times_mean_free_path_along_best_axis_1e-16_ohm_m2": 17.3, "resistivity_times_mean_free_path_along_worst_axis_1e-16_ohm_m2": 31.2}, "ground_state": {"method": "r²SCAN", "program": "dft", "energy_above_hull_meV_per_atom": 42, "magnetic_order": "antiferromagnetic"}, "notes_on_the_results": {"notes": ["The plasma frequency is 4.90 eV in the ab plane and 3.84 along c, with a root mean square of 4.57. On their own k-mesh, these sums have 0.19 states per eV and atom at the Fermi level.", "The resistivity times λ is 17.3 × 10⁻¹⁶ Ω m² in the ab plane and 31.2 along c, with a harmonic mean of 20.3.", "The remaining notes are on the crystal's structure and ground state.", "In its magnetic order, a distortion strains the crystal by up to 0.4%, which is averaged out in the structure that is given."]}, "run_times": {"this_property": ["r²SCAN single point with band energies, 3 runs (8 atoms, 648 k-points, spin-polarised): from 23 s (bands at 272 k-points) to 34 s (bands at 320 k-points) on 16 vCPUs (Intel Xeon), summing to 88 s.", "BoltzTraP2, band interpolation and Boltzmann transport, 2 runs (8 atoms): 21 s (12 bands, 107 irreducible k-points) and 28 s (10 bands, 272 irreducible k-points) on 4 vCPUs (AMD EPYC).", "Together these used 27 vCPU-minutes."]}}